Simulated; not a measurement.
{"formula": "LaN", "space_group": "Fm-3m", "property": "sound speeds, the Debye temperature, and rough estimates of the thermal conductivity", "method": {"name": "Christoffel's equation for sound, starting from the crystal as relaxed in r²SCAN+D3", "program": "dft", "run_in": "r²SCAN+D3", "by_quantity": ["Debye temperature, longitudinal speed of sound, transverse speed of sound: r²SCAN+D3, from the elastic constants"], "in_general": "The elastic constants, from strained cells in the ground state's own method, give the speeds and the Debye temperature. Cahill's model gives the conductivity of a glass, and Slack's formula a rough one for the crystal, with no scattering calculated and the anharmonicity guessed from Poisson's ratio. In our test on 51 measured crystals, with r²SCAN's elastic constants, Slack's was typically off by a factor of 2.6, either way. The ground state's own program gives the stresses. Our own scripts fit the elastic constants to them, and apply the published formulas."}, "structure": {"cell": {"a": 5.287}, "sites": [["La", "4a", 0, 0, 0], ["N", "4b", 0.5, 0.5, 0.5]], "relaxed_in": "r²SCAN+D3", "starting_structure": "a measured one from the Crystallography Open Database"}, "values": {"longitudinal_sound_speed_of_a_polycrystal_in_km/s": 5.82, "shear_sound_speed_of_a_polycrystal_in_km/s": 3.27, "Debye_mean_of_the_sound_speeds_in_km/s": 3.64, "highest_sound_speed_in_any_direction_in_km/s": 5.82, "lowest_sound_speed_in_any_direction_in_km/s": 3.26, "acoustic_impedance_of_a_polycrystal_in_MRayl": 40.0, "Debye_temperature_from_the_elastic_constants_in_K": 410, "least_lattice_thermal_conductivity_at_300_K_by_Cahill's_model_in_W/(m_K)": 0.87, "lattice_thermal_conductivity_at_300_K_by_Slack's_formula_in_W/(m_K)": 36.3}, "notes_on_the_results": {"notes": ["Sound, from the elastic constants by the DFT code's r²SCAN+D3: in a polycrystal 5.82 km/s lengthwise and 3.27 in shear, from a bulk modulus of 135 GPa, a shear modulus of 73.5 GPa and a density of 6.87 g/cm³. Its acoustic impedance is 40.0 MRayl.", "The three waves' speeds in km/s are 5.81, 3.28 and 3.28 along a. Over all directions they range from 3.26 to 5.82.", "Debye temperature: 410 K, from a mean speed of 3.64 km/s, which is over the single crystal's directions and weights the slowest waves most.", "Cahill's model gives 0.87 W/(m K) at 300 K for the conductivity that its lattice would have as a glass, which is roughly the least that it could have.", "Slack's formula gives 36 W/(m K) at 300 K, for 2 atoms in the primitive cell and a Grüneisen parameter of 1.60, which is only guessed from Poisson's ratio, 0.27. No scattering of phonons was calculated."]}, "run_times": {"this_calculation": ["r²SCAN+D3 relaxation in a fixed cell for the elastic constants, 2 runs (2 atoms, 22×22×22 k-mesh, 1 step): 5 to 10 s each on 16 vCPUs."]}}